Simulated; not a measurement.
{"material": "amorphous TeO₂", "defect": "interstitial Ag", "method": "These results are calculated by density functional theory, in the hybrid HSE06 unless a key names another functional. The film is modelled by 6 periodic cells, with no surface, which were chosen from 8 for a low energy and a wide gap. First the learned potential PET-MAD-S 1.6 quenched them from the melt at about 50 K/ps, with springs to keep hot anions from pairing. r²SCAN then aged each by keeping whichever of over 100 local disturbances lowered it, and r²SCAN+rVV10 relaxed it to zero stress. Plain r²SCAN then relaxed its atoms once more. Each site is a random hollow of a cell. The film only relaxes about the defect, and isn't melted or annealed with it, so an impurity that was there during growth may be bonded otherwise. The search can move the defect by a bond or more, and to another place at each charge. Our plane-wave PAW DFT code relaxed each charge at fixed volume and spin, first in r²SCAN (500 eV) from distorted starts and from the neighbouring charges' structures, and then in HSE06 (450 eV) from the best of those, at Γ. Spin–orbit coupling and zero-point motion are left out. Charged cells have Kumagai and Oba's correction, and vertical levels that of Gake et al., both in our own code, with the film's dielectric constants from perturbation theory in r²SCAN, at Γ in one to three of its cells.", "known_error": "In our tests, mostly on vacancies, H and main-group guests in oxides and nitrides, a site's thermodynamic level in HSE06 moved by 0.05 eV in VASP at the same structures (root mean square), by 0.2 in a cell four times as large, and by 0.2 with 60% more starts, which moved a mean of six sites by 0.1. Most hardly moved, and a few by 1 eV or more. Those starts moved HSE06's vertical levels by 0.4 eV, and formation energies in both HSE06 and r²SCAN by 0.2, apart from two sites in Si₃N₄. Where we compared them, HSE06's gaps of such cells lay from about 1.5 eV under measured ones (SiO₂ and AlN) to about 1 over (Nb₂O₅), so whether a level near an edge is in a real film's gap isn't settled.", "check_against_measurements": "In HSE06, eleven vertical levels in amorphous oxides were 0.9 eV from measured absorption, photoemission and detrapping energies (root mean square), which misses our bar of 0.6, though an absorption also has the attraction that these leave out. The error in a change was 1.2 eV, against 2.1 for predicting none. HSE06's thermodynamic levels in two silicate glasses failed against redox potentials in melts: under 80% of pairs were in order, and changes were worse than predicting none. A melt compensates each charge and these cells don't, and the errors follow the defect's charge, by about 1 eV for each unit.", "definitions": "A level is the Fermi level at which two relaxed charges are equal in energy, whatever barrier lies between them. A vertical level keeps the atoms of its first charge, and has no attraction between electron and hole. Each method's edges are its own highest filled and lowest empty levels of the same cell with nothing added. They can be tail states, and they and the film's own traps can lie on the miscoordinated atoms that a fast quench leaves. U is the level at which a charge gains an electron less that at which it loses one. It is given only at sites where every carrier is on or beside the defect, and the spin on the Ag changes in both steps with no bond between anions made or broken, so its mean needn't be the difference of the mean levels. A carrier counts as spread if under about half of it lies in a sphere of 15 atoms' volume. So small a cell can't hold a shallow, hydrogen-like state. A state with no unpaired electron is spin-restricted. Each method has its own state of each charge, which is the lowest that it found, except that one with a spread carrier has to be 0.7 eV lower to count, and one with a carrier trapped elsewhere 0.5 eV. Charges that weren't tried can be lower, as the film itself can trap further carriers. A bond is any contact within 0.45 Å of the covalent radii's sum that no third atom bridges at over 80°. Formation energies have the Fermi level at the method's own valence edge, and exchange atoms with fcc Ag. They leave out what the glass itself gained, where undoing the defect shows a gain. If the Ag held all the change, its formal valence would be the charge. An atom's spin or share is that in its Voronoi cell.", "charges_tried": ["+3", "+2", "+1", "0", "−1"], "site": "2 of 6", "place_angstrom": [5.09, 5.72, 9.93], "the_host_cells_atoms_by_number_of_bonds_in_r2scan": {"O": {"1": 3, "2": 61, "3": 4}, "Te": {"3": 4, "4": 23, "5": 7}}, "structure_before_relaxing_made_from_the_r2scan_host": {"lattice_angstrom": [[11.875, -0.274, -0.096], [-0.276, 11.321, -0.369], [-0.094, -0.368, 12.148]], "positions_angstrom": {"O1": [9.17, 8.44, 3.34], "O2": [10.8, 4.76, 4.4], "O3": [7.98, 9.29, 10.76], "O4": [1.72, 1.35, 4.71], "O5": [10.44, 8.82, 9.7], "O6": [8.08, 7.05, 5.63], "O7": [1.74, 7.91, 6.35], "O8": [5.51, 1.97, 8.51], "O9": [10.52, 5.66, -0.03], "O10": [5.07, 6.72, 0.19], "O11": [6.28, 2.93, 11.0], "O12": [9.37, 10.06, 1.0], "O13": [4.17, 10.46, 2.33], "O14": [7.7, 7.61, 0.22], "O15": [1.58, 10.62, 2.7], "O16": [9.9, 0.14, 11.17], "O17": [0.99, 3.22, 6.39], "O18": [2.23, 3.52, 2.5], "O19": [8.88, -0.44, 8.78], "O20": [7.36, 4.9, 0.74], "O21": [0.76, 5.77, 2.8], "O22": [0.25, 9.66, 0.37], "O23": [8.53, 2.53, 0.25], "O24": [11.3, 3.49, 1.81], "O25": [9.16, 2.51, 4.29], "O26": [6.37, 0.88, 1.3], "O27": [0.35, 1.1, 0.58], "O28": [8.55, 2.21, 9.59], "O29": [0.3, 5.45, 7.47], "O30": [3.61, 11.14, 4.86], "O31": [8.28, 4.85, 3.25], "O32": [1.96, 0.86, 10.49], "O33": [6.3, 7.31, 8.41], "O34": [2.4, 10.84, -0.3], "O35": [9.06, -0.07, 3.71], "O36": [6.24, 4.85, 7.01], "O37": [5.52, 9.55, 0.29], "O38": [9.56, 2.47, 6.93], "O39": [11.2, 7.95, 7.11], "O40": [9.17, 9.71, 5.78], "O41": [3.91, 3.78, 5.82], "O42": [6.52, 9.47, 6.56], "O43": [0.54, 4.77, 10.27], "O44": [11.07, 10.39, 7.67], "O45": [6.29, 0.84, 3.87], "O46": [3.74, 2.68, 10.6], "O47": [1.04, 10.4, 5.82], "O48": [3.45, 1.93, 0.84], "O49": [1.85, 7.15, 0.04], "O50": [6.03, 10.06, 9.38], "O51": [10.93, 2.6, 11.46], "O52": [3.94, 6.44, 6.24], "O53": [4.9, 3.08, 2.72], "O54": [6.54, 3.3, 4.79], "O55": [8.67, 6.76, 9.83], "O56": [5.05, 7.75, 4.2], "O57": [4.21, 10.77, 7.48], "O58": [4.13, 5.55, 2.65], "O59": [2.5, 7.72, 3.89], "O60": [6.91, 4.81, 9.49], "O61": [3.84, 7.98, 10.49], "O62": [1.45, 7.14, 9.38], "O63": [10.05, 4.32, 8.85], "O64": [6.67, 6.88, 2.59], "O65": [2.94, 1.52, 7.27], "O66": [0.37, 8.28, 2.51], "O67": [1.61, 5.4, 5.06], "O68": [11.09, 0.78, 5.24], "Te69": [2.08, 4.7, 6.76], "Te70": [0.09, 4.82, 0.13], "Te71": [6.03, 10.66, 1.96], "Te72": [0.67, 7.16, 4.13], "Te73": [8.23, 6.32, 1.64], "Te74": [4.78, 7.26, 2.29], "Te75": [3.58, 8.12, 5.48], "Te76": [1.05, 1.15, 6.46], "Te77": [11.56, 5.77, 9.03], "Te78": [0.85, 9.36, 7.4], "Te79": [3.68, 0.81, 11.28], "Te80": [3.72, 3.85, 1.44], "Te81": [10.1, 9.98, 2.67], "Te82": [9.26, 0.92, 5.47], "Te83": [10.19, 2.45, 8.7], "Te84": [7.76, 8.7, 4.92], "Te85": [10.34, 1.6, 0.57], "Te86": [5.13, 3.48, 9.51], "Te87": [4.66, 0.97, 6.77], "Te88": [5.34, 4.9, 5.34], "Te89": [9.64, 9.16, 7.8], "Te90": [7.59, 5.99, 8.17], "Te91": [9.02, 4.38, 4.88], "Te92": [9.47, 8.36, -1.06], "Te93": [6.72, 2.46, 2.99], "Te94": [8.04, -0.22, 10.44], "Te95": [0.83, -0.55, 11.47], "Te96": [0.47, 3.98, 3.51], "Te97": [8.08, 3.63, 11.23], "Te98": [1.73, 9.13, 1.4], "Te99": [5.32, 9.12, 7.94], "Te100": [5.81, 7.73, 11.31], "Te101": [2.72, 6.45, 10.64], "Te102": [3.21, 0.54, 3.6], "Ag103": [5.09, 5.72, 9.93]}}, "gap_in_hse06_ev": 3.9, "gap_in_r2scan_ev": 3.06, "levels": [{"charges": "+3/+2", "above_valence_edge_in_hse06_ev": 1.28, "below_conduction_edge_in_hse06_ev": 2.62, "above_valence_edge_in_r2scan_ev": 0.62, "notes_on_hse06": ["Here a carrier lies mainly on the film's atoms beyond the defect's first neighbours at charge +3 and +2, in a trap that the film has anyway or that the defect made."]}, {"charges": "+2/+1", "above_valence_edge_in_hse06_ev": 0.46, "below_conduction_edge_in_hse06_ev": 3.44, "above_valence_edge_in_r2scan_ev": 0.1, "notes_on_hse06": ["Here a carrier lies mainly on the film's atoms beyond the defect's first neighbours at charge +2, in a trap that the film has anyway or that the defect made."]}, {"charges": "+1/0", "above_valence_edge_in_hse06_ev": 2.87, "below_conduction_edge_in_hse06_ev": 1.03, "above_valence_edge_in_r2scan_ev": 2.32}, {"charges": "0/−1", "above_valence_edge_in_hse06_ev": 1.9, "below_conduction_edge_in_hse06_ev": 2.0, "above_valence_edge_in_r2scan_ev": 1.52}, {"charges": "+3/+1", "above_valence_edge_in_hse06_ev": 0.87, "below_conduction_edge_in_hse06_ev": 3.03, "above_valence_edge_in_r2scan_ev": 0.36, "notes_on_hse06": ["Here a carrier lies mainly on the film's atoms beyond the defect's first neighbours at charge +3, in a trap that the film has anyway or that the defect made."]}, {"charges": "+1/−1", "above_valence_edge_in_hse06_ev": 2.38, "below_conduction_edge_in_hse06_ev": 1.51, "above_valence_edge_in_r2scan_ev": 1.92}], "vertical_levels": [{"from_charge": "+1", "to_charge": "0", "above_valence_edge_in_hse06_ev": 3.79, "below_conduction_edge_in_hse06_ev": 0.11}, {"from_charge": "0", "to_charge": "+1", "above_valence_edge_in_hse06_ev": 1.76, "below_conduction_edge_in_hse06_ev": 2.14}, {"from_charge": "0", "to_charge": "−1", "above_valence_edge_in_hse06_ev": 3.48, "below_conduction_edge_in_hse06_ev": 0.42}, {"from_charge": "−1", "to_charge": "0", "above_valence_edge_in_hse06_ev": 0.54, "below_conduction_edge_in_hse06_ev": 3.35}], "u_by_charge_in_hse06_ev": {"0": -0.97}, "states_in_hse06": [{"charge": "+3", "unpaired_electrons": 0, "carriers": "some trapped elsewhere in the film", "lowest_of_the_charges_tried_at_fermi_levels": "below 0.87 eV", "formation_energy_in_r2scan_ev": -1.06, "correction_included_in_hse06_ev": 1.05, "bonds_of_the_added_Ag": "O at 2.31, O at 2.39, Te at 2.89, Te at 2.92, Te at 2.94 Å", "trapped_pairs": [{"what": "two holes, on a Te that five or six short bonds show to be hexavalent", "mainly_on": [{"atom": "Te89", "from_the_added_atom_angstrom": 7.0, "bonds": "O at 1.79, O at 1.82, O at 1.88, O at 1.93, O at 1.96 Å"}]}], "other_minima": [{"uncorrected_energy_over_this_in_hse06_ev": 0.64, "unpaired_electrons": 2}], "unpaired_electrons_tried_in_either_method": [0, 2], "starts": {"HSE06": 3, "r²SCAN": 21}, "largest_force_ev_per_angstrom": 0.048, "relaxed_positions_of_atoms_that_moved_over_0.15_angstrom": {"O1": [9.47, 8.42, 3.86], "O3": [7.89, 9.28, 10.96], "O5": [10.2, 8.86, 9.53], "O6": [8.05, 6.95, 5.77], "O7": [1.91, 8.01, 6.48], "O9": [10.35, 5.65, 0.04], "O12": [9.13, 9.36, 1.26], "O14": [7.8, 7.31, -0.04], "O19": [8.7, -0.66, 8.84], "O20": [7.43, 4.77, 0.77], "O22": [0.17, 9.74, 0.48], "O27": [0.39, 1.15, 0.41], "O29": [0.4, 5.63, 7.45], "O32": [2.07, 0.61, 10.46], "O33": [6.13, 7.12, 8.43], "O34": [2.36, 10.74, -0.19], "O36": [6.09, 4.78, 6.97], "O37": [5.47, 9.42, 0.41], "O39": [11.35, 8.47, 7.21], "O40": [9.17, 9.57, 6.27], "O41": [3.81, 3.82, 5.7], "O43": [0.45, 5.05, 10.28], "O44": [11.13, 11.1, 7.93], "O46": [3.8, 2.5, 10.63], "O47": [1.16, 10.52, 5.93], "O52": [4.01, 6.5, 6.12], "O55": [8.58, 6.85, 9.63], "O56": [5.12, 7.76, 4.05], "O58": [4.22, 5.47, 2.57], "O60": [6.91, 4.66, 9.46], "O62": [1.27, 7.43, 9.46], "O63": [10.04, 4.42, 8.73], "O64": [6.66, 6.96, 2.36], "Te74": [4.77, 7.19, 2.14], "Te75": [3.75, 8.16, 5.33], "Te77": [11.46, 5.9, 8.91], "Te78": [1.26, 9.45, 7.45], "Te79": [3.71, 0.67, 11.38], "Te81": [10.09, 9.84, 2.72], "Te84": [7.87, 8.61, 5.1], "Te86": [5.18, 3.31, 9.56], "Te89": [10.01, 9.7, 7.93], "Te92": [9.24, 8.21, -1.0], "Te100": [5.6, 7.76, 11.24], "Te101": [2.49, 6.55, 10.6], "Ag103": [4.22, 5.81, 8.41]}}, {"charge": "+2", "unpaired_electrons": 1, "carriers": "some trapped elsewhere in the film", "formation_energy_in_r2scan_ev": -0.44, "correction_included_in_hse06_ev": 0.74, "bonds_of_the_added_Ag": "O at 2.31, O at 2.32, Te at 2.88, Te at 2.91, Te at 3.08 Å", "atoms_with_most_spin": [{"atom": "Te89", "spin": 0.31, "from_the_added_atom_angstrom": 6.5, "bonds": "O at 1.85, O at 1.94, O at 2.01, O at 2.03, O at 2.03 Å"}, {"atom": "O5", "spin": 0.21, "from_the_added_atom_angstrom": 6.8, "bonds": "Te at 1.94, Te at 2.03 Å"}, {"atom": "O40", "spin": 0.2, "from_the_added_atom_angstrom": 6.7, "bonds": "Te at 1.95, Te at 2.03 Å"}], "unpaired_electrons_tried_in_either_method": [1], "starts": {"HSE06": 3, "r²SCAN": 21}, "largest_force_ev_per_angstrom": 0.033, "relaxed_positions_of_atoms_that_moved_over_0.15_angstrom": {"O1": [9.37, 8.41, 3.64], "O6": [8.14, 7.05, 5.81], "O9": [10.39, 5.62, 0.04], "O12": [9.2, 9.65, 1.12], "O14": [7.75, 7.43, -0.02], "O39": [11.26, 8.09, 7.15], "O40": [9.19, 9.72, 5.99], "O43": [0.5, 4.91, 10.33], "O44": [11.22, 10.53, 7.78], "O55": [8.67, 6.85, 9.62], "O62": [1.36, 7.25, 9.46], "O64": [6.68, 7.0, 2.43], "Te84": [7.86, 8.66, 5.02], "Te88": [5.35, 4.78, 5.26], "Te89": [9.82, 9.32, 7.88], "Te92": [9.34, 8.28, -1.05], "Ag103": [4.28, 5.93, 8.42]}}, {"charge": "+1", "unpaired_electrons": 0, "carriers": "on or beside the defect", "lowest_of_the_charges_tried_at_fermi_levels": "above 0.87 eV and below 2.38 eV", "formation_energy_in_r2scan_ev": -0.34, "correction_included_in_hse06_ev": 0.28, "bonds_of_the_added_Ag": "O at 2.27, O at 2.34, O at 2.49, Te at 3.00 Å", "unpaired_electrons_tried_in_either_method": [0, 2], "starts": {"HSE06": 2, "r²SCAN": 12}, "largest_force_ev_per_angstrom": 0.02, "relaxed_positions_of_atoms_that_moved_over_0.15_angstrom": {"O9": [10.36, 5.6, 0.1], "O42": [6.59, 9.61, 6.52], "O43": [0.42, 4.85, 10.37], "O49": [1.73, 7.31, 0.11], "O50": [6.08, 10.22, 9.32], "O61": [3.81, 7.75, 10.38], "Te70": [-0.03, 4.83, 0.23], "Te99": [5.39, 9.3, 7.88], "Te101": [2.55, 6.4, 10.76], "Ag103": [4.35, 6.22, 8.49]}}, {"charge": "0", "unpaired_electrons": 1, "carriers": "on or beside the defect", "formation_energy_in_r2scan_ev": 1.98, "bonds_of_the_added_Ag": "O at 2.33, O at 2.38, Te at 2.78, Te at 3.01 Å", "atoms_with_most_spin": [{"atom": "Ag103", "spin": 0.28}, {"atom": "Te101", "spin": 0.25, "from_the_added_atom_angstrom": 2.8, "bonds": "O at 1.90, O at 1.91, O at 1.98, Ag at 2.78 Å"}, {"atom": "O49", "spin": 0.11, "from_the_added_atom_angstrom": 4.7, "bonds": "Te at 1.98, Te at 2.07 Å"}], "unpaired_electrons_tried_in_either_method": [1], "starts": {"HSE06": 1, "r²SCAN": 13}, "largest_force_ev_per_angstrom": 0.035, "relaxed_positions_of_atoms_that_moved_over_0.15_angstrom": {"O12": [9.32, 9.9, 1.01], "O14": [7.7, 7.51, 0.07], "O32": [1.84, 0.99, 10.51], "O37": [5.66, 9.51, 0.42], "O49": [1.57, 7.31, 0.17], "O61": [3.67, 8.04, 10.94], "O62": [1.36, 7.17, 9.57], "Te101": [2.64, 6.45, 10.79], "Ag103": [4.24, 6.17, 8.54]}}, {"charge": "−1", "unpaired_electrons": 0, "carriers": "on or beside the defect", "lowest_of_the_charges_tried_at_fermi_levels": "above 2.38 eV", "formation_energy_in_r2scan_ev": 3.5, "correction_included_in_hse06_ev": -0.22, "bonds_of_the_added_Ag": "O at 2.35, O at 2.42, O at 2.55, Te at 2.62, Te at 3.02, Te at 3.12 Å", "unpaired_electrons_tried_in_either_method": [0], "starts": {"HSE06": 1, "r²SCAN": 16}, "largest_force_ev_per_angstrom": 0.035, "relaxed_positions_of_atoms_that_moved_over_0.15_angstrom": {"O1": [9.22, 8.47, 3.5], "O2": [10.84, 4.62, 4.54], "O8": [5.56, 1.79, 8.45], "O9": [10.05, 5.64, 0.09], "O10": [5.08, 6.78, 0.04], "O12": [9.14, 9.87, 1.1], "O14": [7.75, 7.51, 0.01], "O15": [1.61, 10.31, 2.78], "O18": [2.15, 3.59, 2.26], "O22": [0.05, 9.86, 0.54], "O24": [11.16, 3.39, 2.01], "O27": [0.41, 1.28, 0.56], "O29": [0.5, 5.36, 7.68], "O37": [5.69, 9.55, 0.36], "O41": [3.84, 3.81, 5.65], "O43": [0.39, 5.01, 10.47], "O46": [3.76, 2.56, 10.5], "O49": [0.48, 7.26, 0.27], "O51": [10.83, 2.77, 11.52], "O55": [8.75, 6.84, 9.69], "O56": [4.94, 7.73, 4.06], "O58": [4.14, 5.51, 2.49], "O61": [3.85, 8.24, 10.6], "O62": [1.38, 7.31, 9.47], "O64": [6.59, 6.99, 2.4], "O66": [0.06, 8.25, 2.78], "Te69": [2.16, 4.58, 6.72], "Te70": [-0.06, 5.36, 0.23], "Te72": [0.59, 7.06, 4.35], "Te77": [11.61, 5.93, 9.02], "Te79": [3.6, 0.67, 11.22], "Te85": [10.41, 1.79, 0.58], "Te86": [5.18, 3.28, 9.47], "Te94": [8.17, -0.14, 10.47], "Te98": [1.27, 8.72, 1.38], "Te101": [2.86, 6.57, 10.52], "Te102": [3.1, 0.33, 3.5], "Ag103": [4.35, 6.0, 8.44]}}]}